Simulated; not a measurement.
{"formula": "PtS2", "space_group": "Fd-3m", "property": "lattice thermal conductivity", "of": {"temperature_K": 600}, "method": {"name": "the phonons' Boltzmann equation with three-phonon, four-phonon and isotope scattering, and wave-like tunnelling between branches, on forces from r²SCAN", "program": "The DFT code, phono3py 4.13 and FourPhonon 1.3, with our own scripts for the force constants", "known_error": "In our test of r²SCAN near 300 K on 44 crystals that are bonded in three dimensions, it lay typically 13% above single crystals' measured values and 50% above polycrystals', and one in ten was off by a factor of 2."}, "notes": ["The conductivity is a mean over directions, for the perfect lattice as it is at 0 K, whether or not that survives to this temperature.", "The force constants were fitted to the forces in 48 randomly displaced supercells, with Born charges found by perturbation theory with r²SCAN.", "The strongest bonds set the cubic forces' share, which says little of a loosely held atom.", "The carriers' medians are weighted by the heat that each mode carries, and that of the free path needn't be the product of the other two. These medians follow whichever modes still carry the heat, so more scattering can raise them.", "Branches are counted from the lowest at each wavevector.", "The phonons' mesh has 729 wavevectors, and a listed mode's share of the heat is that of all its equivalent wavevectors together. The modes nearest Γ also stand for the longer waves that the mesh misses, so their shares, and those of the lowest frequencies, depend on the mesh.", "Tunnelling between branches is in the conductivity, and is left out of the shares of the heat and of the medians.", "Wavevectors q are in the reciprocal axes of the conventional cell.", "The values leave out spin–orbit coupling.", "The remaining notes are on the crystal's structure and ground state.", "The gap in r²SCAN is typically 20 to 30% too narrow, by our tests."], "structure": {"origin_choice": 2, "cell": {"a": 10}, "sites": [["Pt", "16c", 0, 0, 0], ["S", "32e", 0.2385, 0.2385, 0.2385]], "relaxed_in": "r²SCAN", "starting_structure": "a calculated one from the Alexandria database"}, "values": {"conductivity_W_per_m_K": 19, "isotopically_pure_conductivity_W_per_m_K": 19, "conductivity_in_100_nm_grains_W_per_m_K": 7.6, "frequency_below_which_heat_is_carried_in_100_nm_grains_cm-1": {"50%": 65, "90%": 139}, "percent_of_heat_by_the_lowest_three_branches_in_100_nm_grains": 65, "lattice_thermal_diffusivity_mm2_per_s": 9.6, "isochoric_heat_capacity_MJ_per_m3_K": 1.92, "heat_carriers": {"median_free_path_nm": 150, "median_speed_km_per_s": 2.3, "median_lifetime_ps": 66, "percent_of_heat_capacity_that_carries_half_the_heat": 1.6}, "frequency_below_which_heat_is_carried_cm-1": {"50%": 50, "90%": 115}, "percent_of_heat_by_frequency_cm-1": {"0 to 20": 10, "20 to 40": 26, "40 to 60": 30, "60 to 80": 16, "80 to 100": 5, "100 to 120": 6, "120 to 140": 4, "over 140": 4}, "percent_of_heat_by_branch": {"1": 18, "2": 28, "3": 36, "4": 1, "5": 3, "6": 4, "7 to 36": 11}, "modes_that_carry_the_most_heat": [{"branch": 3, "at": "q = (1/9, 1/9, 1/9)", "equivalent_wavevectors": 8, "frequency_cm-1": 26, "speed_km_per_s": 4.0, "lifetime_ps": 240, "percent_of_heat": 6.9}, {"branch": 3, "at": "q = (1/3, 1/9, 1/9)", "equivalent_wavevectors": 24, "frequency_cm-1": 45, "speed_km_per_s": 3.4, "lifetime_ps": 79, "percent_of_heat": 3.6}, {"branch": 3, "at": "q = (2/9, 0, 0)", "equivalent_wavevectors": 6, "frequency_cm-1": 26, "speed_km_per_s": 3.5, "lifetime_ps": 230, "percent_of_heat": 3.5}, {"branch": 3, "at": "q = (1/3, 1/3, 1/9)", "equivalent_wavevectors": 24, "frequency_cm-1": 59, "speed_km_per_s": 3.0, "lifetime_ps": 90, "percent_of_heat": 2.9}, {"branch": 3, "at": "q = (2/9, 2/9, 0)", "equivalent_wavevectors": 12, "frequency_cm-1": 40, "speed_km_per_s": 3.5, "lifetime_ps": 97, "percent_of_heat": 2.5}, {"branch": 2, "at": "q = (5/9, 1/3, 1/9)", "equivalent_wavevectors": 48, "frequency_cm-1": 51, "speed_km_per_s": 2.3, "lifetime_ps": 65, "percent_of_heat": 2.4}, {"branch": 1, "at": "q = (1/3, 1/9, 1/9)", "equivalent_wavevectors": 24, "frequency_cm-1": 27, "speed_km_per_s": 2.5, "lifetime_ps": 97, "percent_of_heat": 2.3}, {"branch": 2, "at": "q = (1/9, 1/9, 1/9)", "equivalent_wavevectors": 8, "frequency_cm-1": 13, "speed_km_per_s": 2.0, "lifetime_ps": 330, "percent_of_heat": 2.3}], "heat_capacity_weighted_anharmonic_linewidth_percent_of_frequency": 0.63, "cubic_forces_at_classical_thermal_displacements_percent_of_harmonic": 18, "four_phonon_percent_of_heat_carrying_phonons_scattering": 8, "tunnelling_percent_of_conductivity": 1}, "ground_state": {"method": "r²SCAN", "program": "dft", "energy_above_hull_meV_per_atom": 0, "magnetic_order": "none"}, "notes_on_the_results": {"notes": ["The conductivity would be 9% higher without four-phonon scattering, and 1% lower in the relaxation-time approximation.", "Our own correction for the longest sound waves, which phono3py's mesh samples poorly, gives 10% of the conductivity.", "The grains' walls are taken to scatter every phonon. The conductivity in grains includes 0.19 W/(m K) of tunnelling, which was calculated again with the walls' scattering added to the modes' widths.", "By the fitted force constants, the lowest optical mode at Γ is 95 cm⁻¹, with 82% of its kinetic energy on Pt and 18% on S; and the lowest mode of the waves that double the cell, at L, is 44 cm⁻¹, moving the atoms mostly across the wavevector, with 75% of its kinetic energy on Pt and 25% on S. A mode can be low because its atoms are heavy, so these shares needn't show which atom is held most loosely.", "A separate calculation of its harmonic spectrum, by frozen waves, found no imaginary mode at its own wavevectors."]}, "run_times": {"this_property": ["Drawing of randomly displaced supercells: 1 s on 4 vCPUs (AMD EPYC).", "r²SCAN single point, 46 runs: from 9 s (36 atoms, 12 k-points) to 22 s (36 atoms, 32 k-points) on 16 vCPUs (AMD EPYC), summing to 10 min.", "r²SCAN single point, 6 runs (36 atoms, 9 k-points): 19 to 25 s each on 4 vCPUs (AMD EPYC), summing to 2.2 min.", "r²SCAN DFPT permittivity and Born charges with their ground state (12 atoms, 4×4×4 k-mesh, further k-points of its own for the field's response): 13 s on 16 vCPUs (AMD EPYC).", "phono3py and FourPhonon, phonon Boltzmann transport with three-phonon scattering and randomly sampled four-phonon processes, after a fit of force constants to given forces (12 atoms, 729 three-phonon q-points): 57 s on 16 vCPUs (Intel Xeon).", "Together these used 3.2 vCPU-hours."]}}